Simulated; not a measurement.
{"formula": "Cs4KI5", "space_group": "I4/mmm", "property": "effective masses", "method": {"name": "r²SCAN+rVV10 without spin–orbit coupling or phonons, as the bare bands' conductivity masses, averaged over each edge's carriers at 300 K", "program": "The DFT code and BoltzTraP2 26.3.1", "known_error": "We have no test on bands as narrow as its holes', whose masses depend strongly on the functional, and whose real carriers often hop as small polarons, while in our tests the electrons' masses of 12 semiconductors were 8% off HSE06's."}, "notes": ["A carrier's mass is the harmonic mean over directions.", "The distance to the next band is the least at one k-point, among the states within 0.1 eV of the edge.", "Spin–orbit coupling on its heavy atoms can change the masses markedly.", "Spin–orbit coupling splits a degenerate valence top, and can make the holes' density-of-states mass lighter.", "The remaining notes are on the crystal's structure and ground state.", "The gap of a halide in r²SCAN+rVV10 is typically 25 to 35% too narrow, by our tests.", "With spin–orbit coupling a gap in r²SCAN+rVV10 is usually too narrow, so it needn't be nearer the real one than the gap without."], "structure": {"cell": {"a": 5.36, "c": 37.693}, "sites": [["Cs", "4e", 0, 0, 0.1977], ["Cs", "4e", 0, 0, 0.4011], ["K", "2a", 0, 0, 0], ["I", "2b", 0, 0, 0.5], ["I", "4e", 0, 0, 0.0946], ["I", "4e", 0, 0, 0.2994]], "relaxed_in": "r²SCAN+rVV10", "starting_structure": "a calculated one from the Alexandria database"}, "values": {"electron_mass_mₑ": 0.36, "electron_density_of_states_mass_mₑ": 0.35, "effective_density_of_conduction_states_at_300_K_per_cm3": 5.3e+18, "conduction_bottom_at": "Γ", "distance_to_the_next_conduction_band_eV": 0.18, "hole_mass_mₑ": 4.0, "hole_masses_by_direction_mₑ": {"in the ab plane": 4.3, "along c": 3.6}, "hole_density_of_states_mass_mₑ": 7.4, "effective_density_of_valence_states_at_300_K_per_cm3": 5e+20, "valence_top_at": "Γ", "distance_to_the_next_valence_band_eV": 0.0}, "ground_state": {"method": "r²SCAN+rVV10", "program": "dft", "energy_above_hull_meV_per_atom": 47, "magnetic_order": "none"}, "notes_on_the_results": {"notes": ["Three bands meet at the valence top, to within 5 meV."]}, "run_times": {"this_property": ["r²SCAN+rVV10 single point with band energies (10 atoms, 25 k-points, bands at 21 k-points): 20 s on 4 vCPUs (Intel Xeon).", "r²SCAN+rVV10 single point with band energies, 5 runs (10 atoms, 25 k-points): from 12 s (bands at 51 k-points) to 38 s (bands at 320 k-points) on 16 vCPUs (Intel Xeon), summing to 1.7 min.", "BoltzTraP2, band interpolation and Boltzmann transport (10 atoms, 16 bands, 278 irreducible k-points): 8 s on 4 vCPUs (AMD EPYC).", "Together these used 29 vCPU-minutes."]}}